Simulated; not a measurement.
{"formula": "Pd7AuGa2", "space_group": "I4/mmm", "property": "electric field gradients and quadrupole couplings", "method": {"name": "r²SCAN", "program": "dft", "known_error": "In our tests on 74 crystals, 83 quadrupole couplings of various elements lay typically 10% from the measured ones, and within 25% four times in five, though small ones can be far off."}, "notes": ["Spin–orbit coupling is left out, which can move the gradients at and beside Au. In our tests it moved some heavy elements' by next to nothing, and Bi's in Bi₂Se₃ by over half."], "caution": "Some of these results are doubtful; see the notes after them.", "structure": {"cell": {"a": 4.048, "c": 19.54}, "sites": [["Pd", "2a", 0, 0, 0], ["Pd", "4d", 0, 0.5, 0.25], ["Pd", "8g", 0, 0.5, 0.1005], ["Au", "2b", 0, 0, 0.5], ["Ga", "4e", 0, 0, 0.1741]], "relaxed_in": "r²SCAN", "starting_structure": "a calculated one from the Alexandria database"}, "values": {"sites": null}, "ground_state": {"method": "r²SCAN", "program": "dft", "energy_above_hull_meV_per_atom": 70, "magnetic_order": "none"}, "notes_on_the_results": {"notes": ["The gradients are for atoms at rest. Vzz is the tensor's principal value of largest size, in 10²¹ V/m², and η its asymmetry. C_Q is the size of eQVzz/h, for ¹⁹⁷Au, which has spin 3/2 and Q = +547 mb (Stone, IAEA, INDC(NDS)-0833, 2021). A site's number counts its element's sites in the structure's order. None is given as a value, since a gradient at Au didn't settle.", "The gradient at Au didn't settle, since its Vzz of about +0.65 changes by 0.28 on a coarser mesh of k-points.", "Vzz at other sites: Pd1 −0.49, Pd2 +0.53, Pd3 −2.15, Ga −0.15. Vzz at Pd1 is unsure, since it changes much with the k-points.", "At another element's site that isn't called unsure, a coarser mesh of k-points may change the gradient by up to a quarter, or by 0.04 × 10²¹ V/m² where it is small."]}, "run_times": {"this_property": ["r²SCAN single point with electric field gradients (10 atoms, 2,352 k-points, 800 eV cutoff): 25 s on 16 vCPUs (AMD EPYC).", "r²SCAN single point with electric field gradients (10 atoms, 1,152 k-points, 800 eV cutoff): 2.7 min on 4 vCPUs (Intel Xeon).", "Together these used 17 vCPU-minutes."]}}